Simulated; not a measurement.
{"formula": "Ca3Mg7Cu4", "space_group": "C2/m", "property": "Bader charges", "method": {"name": "r²SCAN, with Bader's analysis of the density", "program": "our DFT code", "known_error": "In our tests on over 100 crystals, our DFT code's and VASP's mean charges of an element differed by 0.01 e in the median, and by about 0.3 e at most, in perchlorates, where our DFT code's match a calculation with all the electrons."}, "notes": ["Sites are numbered by element in the order of the structure's list, and are given only where an element's atoms differ by 0.05 e or more.", "A Bader charge is not an oxidation state: in a salt it's usually smaller, and in an alloy it also counts how the atoms share the space.", "Our own script averages the atoms' charges, and gives any maximum of the density on a bond between two like atoms of a non-metal or metalloid to those atoms.", "Electrons between the atoms, as in an electride, count as an atom's unless the density has a maximum there."], "structure": {"cell": {"a": 16.503, "b": 4.314, "c": 10.371, "beta": 123.98}, "sites": [["Ca", "2a", 0, 0, 0], ["Ca", "4i", 0.3087, 0, 0.2957], ["Mg", "2c", 0, 0, 0.5], ["Mg", "4i", 0.1676, 0, 0.4273], ["Mg", "4i", 0.3174, 0, 0.9813], ["Mg", "4i", 0.4895, 0, 0.7121], ["Cu", "4i", 0.1124, 0, 0.8221], ["Cu", "4i", 0.334, 0, 0.732]], "relaxed_in": "r²SCAN", "starting_structure": "a calculated one from the Alexandria database"}, "values": {"mean_charges_e": {"Ca": 1.33, "Mg": 1.04, "Cu": -2.82}, "charges_of_unlike_sites_e": {"Ca1": 1.39, "Ca2": 1.29, "Mg1": 0.62, "Mg2": 1.03, "Mg3": 1.24, "Mg4": 1.08, "Cu1": -2.91, "Cu2": -2.73}, "mean_basin_volumes_Å3": {"Ca": 15.7, "Mg": 12.2, "Cu": 43.4}}, "ground_state": {"method": "r²SCAN", "program": "our DFT code", "energy_above_hull_meV_per_atom": 57, "magnetic_order": "none"}, "run_times": {"this_property": ["Our DFT code, r²SCAN single point with Bader charges (14 atoms, 288 k-points): 13 s on 16 vCPUs (AMD EPYC)."]}}